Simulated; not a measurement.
{"guest": "Al", "face": "MnP-type RhSi(011)", "about": "Al in place of Rh, from the face inwards. That bears on whether it gathers at the face of a growing film of RhSi, or is buried in it. The face was cut from the crystal with a = 5.57, b = 3.11, c = 6.39 Å, with Si outermost.", "method": "Plane-wave PAW DFT in VASP 6.6.1, with its usual datasets at 450 eV. rev-vdW-DF2 made the structures, from the proposals of the learned potential PET-MAD. RPBE, BEEF-vdW and r²SCAN+rVV10 are single points on those, with all lengths scaled to each one's own lattice. The face is an ideal one, in a small cell with no other defect, and energies are electronic unless they say otherwise. The slab is Rh32Si32, 9.8 Å thick with its lowest 20 atoms held, in a cell of 0.79 nm² by 23.6 Å. Its k-mesh is 3×3 for structures and 4×4 shifted for energies, which are extrapolated from a Gaussian smearing of 0.2 eV, and have a dipole correction. The slab's runs have no spin, and each state was tested for a magnet from one start in rev-vdW-DF2. Against rev-vdW-DF2's, lengths are +0.8% in RPBE, +0.5% in BEEF-vdW, -0.5% in r²SCAN+rVV10. The guest is counted from solid Al, and the atom that it replaces from solid Rh, which needn't be in equilibrium with this compound.", "search": "One Rh atom was replaced in each of 3 of its planes. At each site, PET-MAD relaxed 32 starts up to 1.5 Å off the site, and DFT the lowest one or two that stayed within 2.4 Å of it and left the other atoms on theirs. Any structure in which whole planes of the film had slid was set aside, even if lower, since these values are for the unfaulted film. The guest may be lower between the atoms, on top of the face, or where a neighbour has filled the site, none of which is sought here, and nor is any barrier.", "known_errors": ["Our check against measurements, mostly quoted ones, had only lone atoms in pure metals, with no halogen and only two on a lattice site. It added the interstitials' zero-point energies. For the deepest H's energy against the enthalpy of solution in the bulk, in 14 cases (H), rev-vdW-DF2 was off by a mean 0.11 eV (24% of their mean size), and by 21% in the changes between them, which met our mark. The first figure is 42% in RPBE, 52% in BEEF-vdW and 23% in r²SCAN+rVV10. For the face's state against the deepest, beside the enthalpy of segregation, in 15 cases (C, S, Si and H), rev-vdW-DF2 was off by a mean 0.29 eV (23% of their mean size), and by 56% in the changes between them, which missed our mark. The first figure is 25% in RPBE, 25% in BEEF-vdW and 30% in r²SCAN+rVV10. Those on a lattice site were off by 0.70 eV (50%) and 0.75 eV (79%), against measurements that we had marked beforehand as weak.", "In random samples, the differences between a case's states and tops moved by a mean 0.01 eV (1% of their mean size) and at most 0.10 eV, in 174 cases, with two more k-points each way in rev-vdW-DF2. Lone atoms' formation energies then moved by a mean 0.01 eV (1% of their mean size) and at most 0.14 eV, in 171 cases. The Bader charges' grid wasn't tested.", "Our DFT code, a second code with its own datasets, differed on the energies between states and tops by a mean 0.02 eV (1% of their mean size) and at most 0.14 eV, in 122 cases, and in r²SCAN+rVV10 by a mean 0.02 eV (1% of their mean size) and at most 0.15 eV, in 122 cases. It didn't repeat the formation energies.", "On lattice sites, a larger slab moved those differences in rev-vdW-DF2 by a mean 0.11 eV (13% of their mean size) and at most 0.53 eV, in 18 cases, and the formation energies by a mean 0.09 eV (5% of their mean size) and at most 0.59 eV, in 20 cases.", "Between the atoms, a larger slab moved those differences in rev-vdW-DF2 by a mean 0.08 eV (4% of their mean size) and at most 0.37 eV, in 9 cases, and the formation energies by a mean 0.05 eV (4% of their mean size) and at most 0.20 eV, in 9 cases.", "With three times the starts, on the same potential, 1 of 119 states and 1 of 15 tops were new or over 0.05 eV lower."], "sites": [{"site_under_the_outermost_atoms_Å": 0.5, "the_guest_lies": "in the site", "formation_energy_eV": {"rev-vdW-DF2": 1.35, "RPBE": 1.56, "BEEF-vdW": 1.52, "r²SCAN+rVV10": 1.56, "range": "0.21 eV, 14% of their mean size", "signs": "agree"}, "energy_over_that_at_3.3_Å_eV": {"rev-vdW-DF2": -0.05, "RPBE": 0.13, "BEEF-vdW": 0.05, "r²SCAN+rVV10": 0.01, "range": "0.18 eV, of values near zero", "signs": "differ"}, "in_rev-vdW-DF2": {"move_off_the_site_Å": 0.34, "height_over_the_clean_face's_outermost_atoms_Å": -0.23, "nearest_neighbours_Å": {"Si": [2.51, 2.55, 2.58, 2.69, 2.73], "Rh": [2.67, 2.76, 2.88]}, "bader_charge_e": 1.56, "largest_move_of_a_film_atom_Å": 0.26, "it_and_its_neighbours_Å": "Al 0.00 0.00 -0.23; Si -0.19 2.18 -1.47; Si -2.40 -0.78 0.19; Si 1.06 -2.32 0.18; Rh 2.08 1.61 -0.70; Si 2.32 -0.68 -1.42; Si -0.17 -1.41 -2.56; Rh -2.30 1.47 -0.60; Rh -1.15 -2.59 -0.71"}}, {"site_under_the_outermost_atoms_Å": 0.8, "the_guest_lies": "in the site", "formation_energy_eV": {"rev-vdW-DF2": 1.04, "RPBE": 1.2, "BEEF-vdW": 1.19, "r²SCAN+rVV10": 1.17, "range": "0.16 eV, 14% of their mean size", "signs": "agree"}, "energy_over_that_at_3.3_Å_eV": {"rev-vdW-DF2": -0.37, "RPBE": -0.22, "BEEF-vdW": -0.29, "r²SCAN+rVV10": -0.38, "range": "0.16 eV, 51% of their mean size", "signs": "agree"}, "in_rev-vdW-DF2": {"move_off_the_site_Å": 0.22, "height_over_the_clean_face's_outermost_atoms_Å": -0.78, "nearest_neighbours_Å": {"Si": [2.49, 2.56, 2.62, 2.63, 2.7], "Rh": [2.67, 2.75, 2.77, 2.77]}, "bader_charge_e": 1.76, "largest_move_of_a_film_atom_Å": 0.34, "it_and_its_neighbours_Å": "Al 0.00 0.00 -0.78; Si 2.34 0.48 -1.47; Si -1.13 2.22 -1.38; Si -1.25 -1.40 -2.61; Si 0.02 -2.41 0.26; Rh -2.09 -1.63 -0.42; Si -2.40 0.61 0.28; Rh 1.15 2.49 -0.53; Rh 1.04 -0.83 -3.21; Rh 2.16 -1.71 -0.50"}}, {"site_under_the_outermost_atoms_Å": 3.3, "the_guest_lies": "in the site", "formation_energy_eV": {"rev-vdW-DF2": 1.41, "RPBE": 1.43, "BEEF-vdW": 1.47, "r²SCAN+rVV10": 1.55, "range": "0.14 eV, 10% of their mean size", "signs": "agree"}, "in_rev-vdW-DF2": {"move_off_the_site_Å": 0.21, "height_over_the_clean_face's_outermost_atoms_Å": -3.13, "nearest_neighbours_Å": {"Si": [2.54, 2.56, 2.63, 2.63, 2.69, 2.71], "Rh": [2.63, 2.71, 2.73, 2.83]}, "bader_charge_e": 1.85, "largest_move_of_a_film_atom_Å": 0.31, "it_and_its_neighbours_Å": "Al 0.00 0.00 -3.13; Si 0.11 2.44 -2.41; Si -2.22 -0.53 -4.29; Rh -0.87 0.83 -0.80; Si 1.35 0.38 -5.36; Si -0.89 -1.53 -1.18; Si 2.54 -0.57 -2.45; Si 1.20 -2.16 -4.24; Rh -1.07 -2.47 -3.43; Rh -2.09 1.74 -3.42; Rh 2.24 1.71 -3.42"}}], "run_times": ["rev-vdW-DF2 single points on a crystal at several volumes in VASP, 3 runs (1 to 8 atoms): 361 to 872 s each on 16 vCPUs (AMD EPYC).", "RPBE single points on a crystal at several volumes in VASP, 3 runs (1 to 8 atoms): 19 to 295 s each on 16 vCPUs (AMD EPYC, Intel Xeon).", "BEEF-vdW single points on a crystal at several volumes in VASP, 3 runs (1 to 8 atoms): 242 to 846 s each on 16 vCPUs (AMD EPYC, Intel Xeon).", "r²SCAN+rVV10 single points on a crystal at several volumes in VASP, 3 runs (1 to 8 atoms): 82 to 819 s each on 16 vCPUs (AMD EPYC).", "a search with the learned potential PET-MAD, 4 runs (64 atoms): 43 to 68 s each on 16 vCPUs (AMD EPYC).", "rev-vdW-DF2 relaxation of a slab in VASP, with the learned potential PET-MAD choosing the steps, 5 runs (64 atoms): 979 to 1,615 s each on 16 vCPUs (AMD EPYC, Intel Xeon).", "rev-vdW-DF2 single point on a slab in VASP, with Bader's charges by critic2, 4 runs (64 atoms): 615 to 1,129 s each on 16 vCPUs (AMD EPYC, Intel Xeon).", "RPBE, BEEF-vdW and r²SCAN+rVV10 single points on a slab in VASP, 4 runs (64 atoms): 1,278 to 3,350 s each on 16 vCPUs (AMD EPYC, Intel Xeon).", "rev-vdW-DF2 test for spin in VASP, 4 runs (64 atoms): 1,634 to 11,509 s each on 16 vCPUs (AMD EPYC)."]}